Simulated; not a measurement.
{"formula": "C3H2N6O2", "space_group": "P2_12_12_1", "property": "effective masses", "method": {"name": "r²SCAN+rVV10 without spin–orbit coupling or phonons, as the bare bands' conductivity masses, averaged over each edge's carriers at 300 K", "program": "The DFT code and BoltzTraP2 26.3.1"}, "notes": ["A carrier's mass is the harmonic mean over directions.", "The distance to the next band is the least at one k-point, among the states within 0.1 eV of the edge.", "A density-of-states mass gives the effective density of states at 300 K, and can lie under the conductivity mass where a band isn't parabolic.", "Values are capped at 50 mₑ. A heavier mass is only rough, and the interpolation's noise can make it far too light.", "Coordinates of k are in the reciprocal axes of the conventional cell.", "The remaining notes are on the crystal's structure and ground state.", "In a crystal of molecules, the gap in r²SCAN+rVV10 was typically 35 to 45% narrower than by G₀W₀ in our tests."], "caution": "Some of these results are doubtful; see the notes after them.", "values": {"electron_mass_mₑ": 15, "electron_masses_by_direction_mₑ": {"along a": 6.5, "along c": 28, "along b": "over 50"}, "electron_density_of_states_mass_mₑ": 19, "effective_density_of_conduction_states_at_300_K_per_cm3": 2e+21, "conduction_bottom_at": "zone-boundary point k = (0.5, 0.5, 0)", "distance_to_the_next_conduction_band_eV": 0.0, "hole_mass_mₑ": 48, "hole_masses_by_direction_mₑ": {"along a": 36, "along b": 37, "along c": "over 50"}, "hole_density_of_states_mass_mₑ": 25, "effective_density_of_valence_states_at_300_K_per_cm3": 3.1e+21, "valence_top_at": "near k = (0.3, 0, 0)", "distance_to_the_next_valence_band_eV": 0.0}, "structure": {"cell": {"a": 5.36, "b": 6.027, "c": 17.324}, "sites": [["C", "4a", 0.045, 0.0244, 0.4607], ["C", "4a", 0.2202, 0.052, 0.9282], ["C", "4a", 0.2334, 0.0541, 0.2338], ["H", "4a", 0.0617, 0.9788, 0.9586], ["H", "4a", 0.2093, 0.2331, 0.9317], ["O", "4a", 0.0791, 0.4479, 0.3469], ["O", "4a", 0.2338, 0.1324, 0.1056], ["N", "4a", 0.008, 0.8697, 0.8207], ["N", "4a", 0.0496, 0.8442, 0.7471], ["N", "4a", 0.1211, 0.0429, 0.1584], ["N", "4a", 0.1437, 0.578, 0.0137], ["N", "4a", 0.1316, 0.9627, 0.2954], ["N", "4a", 0.2007, 0.9857, 0.8476]], "relaxed_in": "r²SCAN+rVV10", "starting_structure": "a measured one from the Crystallography Open Database"}, "ground_state": {"method": "r²SCAN+rVV10", "program": "dft", "energy_above_hull_meV_per_atom": 635, "magnetic_order": "none"}, "notes_on_the_results": {"notes": ["Electrons, whose edge lies at the zone-boundary point k = (0.5, 0.5, 0): 6.51 mₑ along a, 27.5 along c and 68 along b, with a harmonic mean of 14.7. Their density-of-states mass, with all bands and valleys, is 18.7 mₑ. Two bands meet at the edge, to within 5 meV.", "Holes, whose edge lies at a point near k = (0.3, 0, 0): 35.7 mₑ along a, 37.0 along b and 130 along c, with a harmonic mean of 47.6. Their density-of-states mass, with all bands and valleys, is 24.9 mₑ. At the edge's own wavevector, the next band lies 0.01 eV lower. Among the states within 0.1 eV of the edge, that vertical distance falls to zero.", "HSE06 puts the valence top at zone-boundary point k = (0.5, 0, 0), so the holes' masses may differ from these."], "on_the_method": {"known_error": "We have no test on crystals of molecules or on bands as narrow as its electrons' and holes', whose masses depend strongly on the functional, and whose real carriers often hop as small polarons."}}, "run_times": {"this_property": ["r²SCAN+rVV10 single point with band energies, 5 runs (52 atoms, 18 k-points): from 14 s (bands at 2 k-points) to 5.0 min (bands at 320 k-points) on 16 vCPUs (Intel Xeon), summing to 11 min.", "BoltzTraP2, band interpolation and Boltzmann transport (52 atoms, 16 bands, 121 irreducible k-points): 6 s on 4 vCPUs (AMD EPYC).", "Together these used 3.0 vCPU-hours."]}}